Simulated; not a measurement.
{"formula": "V5NiIr4", "space_group": "P4/mmm", "property": "magnetic ground state among collinear orders", "method": {"name": "r²SCAN", "program": "dft", "known_error": "On metals of V to Ni other than oxides and halides in our tests, it told rightly whether a magnet has a net moment or is an antiferromagnet in 82 of 96, made strong magnets' net moments 14% too large on average, and gave moments to 13 of 22 that have no magnetic order. Its competing phases and elements may have used any of our builds. Put on one zero, their energies agreed within 0.13 meV per atom in nine of ten, but about one magnetic run in fifty ended in another state."}, "notes": ["The moments are spins alone, and a site's is that within a sphere whose radius is about 0.4 of its atom's shortest bond.", "A label such as V1 counts that element's sites, in the structure's order.", "The polarisation is averaged over about 0.1 eV.", "Moments that are too large can reverse the polarisation's sign, as they do in iron.", "In our tests r²SCAN made most magnetic metals' net moments too large, a few by over half. A weak moment can be several times too large, and even a large one may not be real."], "caution": "Some of these results are doubtful; see the notes after them.", "values": {"magnetic_order": "ferromagnetic", "kind_of_order_is_decided_in_this_method": false, "net_moment_μB_per_formula_unit": 3.88, "magnetisation_T": 0.34, "site_moments_μB": {"V1": 0.77, "V2": 0.11, "V3": 1.01, "Ni": 0.63, "Ir2": -0.05}, "spin_polarisation_at_fermi_level_percent": 8, "list_of_orders": [{"order": "spins opposed in half of the V2–V3 pairs at 3.62 Å, half of the V1–V2 pairs at 3.64 Å, all of the V1–V3 pairs at 7.25 Å and all of the V2–V2 pairs at 7.28 Å", "energy_meV_per_magnetic_atom": -0.4}, {"order": "spins opposed in all of the V2–V3 pairs at 3.62 Å, none of the V1–V2 pairs at 3.64 Å, all of the V1–V3 pairs at 7.25 Å and none of the V2–V2 pairs at 7.28 Å", "energy_meV_per_magnetic_atom": -0.4}, {"order": "spins opposed in none of the V2–V3 pairs at 3.62 Å and all of the V2–V2 pairs at 7.28 Å (0.2 to 1.0 μB on only 4/5 of the V)", "energy_meV_per_magnetic_atom": -0.3}, {"order": "parallel spins (0.2 to 1.0 μB on only 3/5 of the V)", "energy_meV_per_magnetic_atom": 0}]}, "structure": {"cell": {"a": 2.746, "c": 17.813}, "sites": [["V", "1a", 0, 0, 0], ["V", "2g", 0, 0, 0.2039], ["V", "2g", 0, 0, 0.4064], ["Ni", "1d", 0.5, 0.5, 0.5], ["Ir", "2h", 0.5, 0.5, 0.101], ["Ir", "2h", 0.5, 0.5, 0.3073]], "relaxed_in": "r²SCAN", "starting_structure": "a calculated one from the Alexandria database"}, "ground_state": {"method": "r²SCAN", "program": "dft", "energy_above_hull_meV_per_atom": 88}, "notes_on_the_results": {"notes": ["By their coarse meshes of k-points, the list's energies can be several meV off.", "The magnetic order is undecided, since the lowest states are too close to rank with confidence. One of them has a net moment of 1.9 μB per formula unit, and the values are for another.", "This is the lowest state found from 37 collinear starts. The list's distances and energies, per magnetic atom, are from rougher runs with fewer k-points, on the structure relaxed from parallel spins. With the two compared states relaxed and with the full k-points, the best other state lies 1.3 meV per magnetic atom higher. The list leaves out further states, from −0.2 up. The atoms that count as magnetic here are 3/5 of the V and all of the Ni.", "Its bands and formation energy have no values with spin–orbit coupling, since the further runs for that didn't find the crystal's magnetic state again.", "The sizes of their spin moments in μB with the coupling, and in brackets without it, are: V 0.08 to 1.01 (0.05 to 1.00), Ni 0.63 (0.63), net 3.84 (3.11) per formula unit."]}}